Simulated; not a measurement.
{"molecule": "S(OtBu)2", "what": "The cross section and rate for the ionisation of bis(tert-butoxo)sulfur by electrons, with its polarisability, in the gas", "formula": "C8H18O2S", "ligands": {"OtBu": "tert-butoxo"}, "about": "Each species is calculated as one molecule in vacuum, in its lowest form found. Molecules are chosen to fill series, and some have never been made.", "series": ["The ions of M(OtBu)2, in the gas", "The ions of SX2, in the gas", "The ions of S(OH)₂₋ₙ(OtBu)ₙ, in the gas"], "method": {"structure": "The lowest form found of the neutral, a singlet, from starts that the learned potential OrbMol-v2 proposed. It was relaxed in ωB97X-D3(BJ), in PySCF.", "cross_section": "The binary-encounter-Bethe (BEB) model of Kim and Rudd (Phys. Rev. A 50, 3954), a formula with no fitted constant, on the binding and kinetic energies of Hartree–Fock orbitals from PySCF 2.15.1. Those are in def2-TZVP. The level with the largest share (96%) of the orbital that ωB97X-D3(BJ)'s ion lacks is moved to ωB97M-V's vertical ionisation energy, as is any that lies above that, and the others keep Hartree–Fock's energies, which are often too deep. The rates depend strongly on those levels, so they're rougher than the peak. It's the total over all the ions that a collision gives, but leaves out excitation followed by autoionisation. Orbitals of like energies are listed together. Atoms beyond Ne have that basis uncontracted, and SBKJC core potentials, after Huo and Kim (Chem. Phys. Lett. 319, 576). Ionisation from those cores is left out.", "on_G₀W₀'s_levels": "The same sum, on ωB97X-D3(BJ)'s orbitals in that basis, with their binding energies from PySCF's G₀W₀ (density-fitted, by analytic continuation), and with no level moved. Each estimates a band of the photoelectron spectrum, without spin–orbit coupling, though beyond about 20 eV a real band often breaks up into satellites. Levels that DFT puts deeper than 40 eV only keep DFT's energies, and are marked so. A level's make-up is Löwdin's, in the free atoms' orbitals.", "dipole_and_polarisability": "ωB97M-V without its VV10 term, in PySCF, with all electrons in x2c-TZVPPall and diffuse functions. The polarisability is the electronic part alone, from the dipole in small static fields."}, "checks_against_measurements": ["On 13 measured peak cross sections of main-group molecules (etchants, CO2 and halides of Si, Ga, Ge and Sn), BEB on Hartree–Fock's levels is off by a mean of 1.54 Å² (20.6%), and it misses the limits that were set beforehand (20% in values, 50% in their differences, and 85% of those with the right sign). Its mean signed error is -9.8%, and its largest is 3.71 Å². Its differences between related molecules are 38% off, and 10 of the 11 that are clearly not zero have the right sign. On those 13, BEB on G₀W₀'s levels is off by 22.7%, and misses the limits too. On 7 more (alcohols, oxides of nitrogen and C2H2), which are too few to judge, the two are off by 12.5% and 20.6%, or 16.1% and 19.5% with a rough value for SiMe4.", "The rates, and the cross sections away from the peak, aren't checked.", "On 240 measured photoelectron bands up to 20 eV, of 50 small closed-shell molecules with no metal (matched in order), G₀W₀ is off by a mean of 0.24 eV (1.6%) and at most 1.0 eV, which passes the limit of 3% that was set beforehand. On 58 measured first bands of closed shells, many with heavy atoms, G₀W₀ is off by a mean of 0.15 eV (1.3%) and at most 0.5 eV, which passes the limit of 3% that was set beforehand. Radicals' aren't checked.", "On 16 measured polarisabilities (of hydrides, halides, three metallocenes and OsO4), ωB97M-V is off by a mean of 0.31 Å³ (3.6%), which passes the limit of 6% that was set beforehand, as do its trends. It had no case like this one, so this counts as unchecked."], "vertical_ionisation_energy_eV": {"ωB97M-V": 8.07, "PBE0-D3(BJ)": 7.9, "r²SCAN-D4": 7.76, "B2GP-PLYP-D3(BJ)": 7.97}, "Hartree–Fock_orbitals_[binding_eV,kinetic_eV,electrons]": [[9.0, 32.6, 2, "moved to the ionisation energy"], [11.6, 48.6, 2], [11.9, 52.3, 2], [12.8, 37.7, 4], [13.5, 35.9, 2], [13.8, 39.5, 2], [14.0, 29.8, 4], [14.2, 34.9, 6], [14.6, 32.0, 2], [15.0, 30.5, 4], [15.7, 31.1, 4], [16.4, 26.9, 2], [17.0, 32.8, 4], [17.7, 36.4, 4], [18.0, 37.6, 2], [19.9, 40.5, 2], [21.2, 42.3, 2], [24.3, 36.4, 2], [25.6, 34.9, 8], [29.4, 38.2, 4], [36.9, 69.3, 2], [38.3, 60.5, 2], [305.7, 435.9, 16], [560.0, 794.5, 4]], "BEB_cross_section_Å²": {"10 eV": 0.429, "12 eV": 0.875, "15 eV": 2.52, "20 eV": 7.97, "30 eV": 16.7, "50 eV": 24.5, "70 eV": 26.5, "100 eV": 26.1, "200 eV": 21.1, "500 eV": 12.5, "1000 eV": 7.59}, "its_peak": {"eV": 79, "Å²": 26.6}, "BEB_rate_coefficient_for_Maxwellian_electrons_m³_per_s": {"kT = 2 eV": {"value": 6e-16, "with_the_methods'_highest_and_lowest_ionisation_energies": [6e-16, 7e-16]}, "kT = 3 eV": {"value": 4.4e-15, "with_the_methods'_highest_and_lowest_ionisation_energies": [4.4e-15, 4.8e-15]}, "kT = 5 eV": {"value": 2.9e-14, "with_the_methods'_highest_and_lowest_ionisation_energies": [2.9e-14, 3.1e-14]}, "kT = 10 eV": {"value": 1.7e-13, "with_the_methods'_highest_and_lowest_ionisation_energies": [1.7e-13, 1.7e-13]}}, "on_G₀W₀'s_levels": {"G₀W₀_levels_[binding_eV,kinetic_eV,electrons,make-up]": [[8.3, 35.1, 2, "74% S 3p"], [10.4, 53.6, 2, "52% O 2p, 24% C 2p"], [10.5, 59.1, 2, "62% O 2p, 29% C 2p"], [11.8, 39.4, 4, "66% C 2p"], [12.6, 37.0, 4, "54% C 2p, 27% H 1s"], [13.1, 33.7, 6, "49% C 2p, 35% H 1s"], [13.1, 39.2, 2, "43% C 2p, 28% H 1s"], [13.3, 32.1, 2, "46% C 2p, 33% H 1s"], [13.7, 32.8, 2, "52% C 2p, 33% H 1s"], [14.1, 30.0, 4, "55% C 2p, 32% H 1s"], [14.5, 31.7, 4, "50% C 2p, 26% H 1s"], [15.4, 28.8, 4, "62% C 2p, 22% H 1s"], [15.7, 33.5, 4, "48% C 2p, 20% O 2p"], [16.0, 34.9, 2, "41% C 2p, 27% O 2p"], [16.6, 35.5, 2, "52% C 2p"], [17.7, 40.5, 2, "32% C 2p, 21% H 1s"], [19.0, 43.9, 2, "33% O 2p, 20% C 2p"], [21.4, 38.1, 2, "26% S 3s, 22% C 2s"], [22.5, 35.9, 8, "44% C 2s, 30% H 1s"], [25.2, 41.6, 2, "55% C 2s"], [25.5, 36.7, 2, "54% C 2s"], [31.0, 69.2, 2, "65% O 2s"], [32.2, 58.9, 2, "58% O 2s"], [279.8, 435.5, 16, "99% C 1s", "DFT's"], [523.5, 793.8, 4, "100% O 1s", "DFT's"]], "BEB_cross_section_Å²": {"10 eV": 0.348, "12 eV": 1.02, "15 eV": 3.67, "20 eV": 10.3, "30 eV": 20.2, "50 eV": 28.5, "70 eV": 30.3, "100 eV": 29.6, "200 eV": 23.6, "500 eV": 13.9, "1000 eV": 8.4}, "its_peak": {"eV": 75, "Å²": 30.4}, "BEB_rate_coefficient_for_Maxwellian_electrons_m³_per_s": {"kT = 2 eV": 7.1e-16, "kT = 3 eV": 5.6e-15, "kT = 5 eV": 3.7e-14, "kT = 10 eV": 2e-13}, "agreement": "Its first level, at 8.26 eV, is 2% above ωB97M-V's vertical ionisation energy. Its peak is 14% above that on Hartree–Fock's levels, and its rate at kT = 3 eV is 26% above theirs."}, "in_ωB97M-V": {"dipole_moment_D": 1.07, "mean_polarisability_Å³": 19.4}, "atoms_in_ωB97X-D3(BJ)_Å": "S 0.000 0.000 0.000; C -2.058 2.313 0.269; C -0.656 2.569 -0.279; C 0.296 3.037 0.819; C -0.691 3.559 -1.439; O -0.118 1.351 -0.897; H -2.478 3.252 0.662; H -2.721 1.934 -0.522; H -2.037 1.574 1.083; H 0.357 2.290 1.625; H -0.060 3.984 1.252; H 1.305 3.197 0.408; H 0.317 3.696 -1.857; H -1.066 4.536 -1.096; H -1.352 3.190 -2.238; C -3.163 -1.995 -1.109; C -1.697 -1.610 -1.279; C -1.470 -0.876 -2.598; C -0.787 -2.830 -1.154; O -1.455 -0.711 -0.144; H -3.802 -1.101 -1.162; H -3.469 -2.694 -1.902; H -3.323 -2.478 -0.133; H -1.727 -1.538 -3.439; H -2.099 0.025 -2.653; H -0.420 -0.569 -2.705; H 0.270 -2.535 -1.223; H -0.953 -3.334 -0.190; H -0.999 -3.545 -1.964", "run_times": ["ωB97X-D3(BJ) relaxations of a neutral species, with its vibrations, and its single points in four functionals and with spin–orbit coupling, and its ions at that structure, its Hartree–Fock orbitals and its dipole in small fields, in PySCF (29 atoms): 4,819 s on 16 vCPUs (AMD EPYC).", "ωB97X-D3(BJ) single points of a neutral and its cation, with the neutral's Hartree–Fock orbitals and G0W0 levels, in PySCF (29 atoms): 330 s on 16 vCPUs (AMD EPYC)."]}